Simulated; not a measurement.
{"formula": "Rb2Cu3NpF12", "space_group": "C2", "property": "Bader charges", "method": {"name": "r²SCAN+U+rVV10 (U = 3 eV on Cu), with Bader's analysis of the density", "program": "our DFT code", "known_error": "In our tests on over 100 crystals, our DFT code's and VASP's mean charges of an element differed by 0.01 e in the median, and by about 0.3 e at most, in perchlorates, where our DFT code's match a calculation with all the electrons."}, "notes": ["A Bader charge is not an oxidation state: in a salt it's usually smaller, and in an alloy it also counts how the atoms share the space.", "Our own script averages the atoms' charges, and gives any maximum of the density on a bond between two like atoms of a non-metal or metalloid to those atoms.", "The values leave out spin–orbit coupling.", "The remaining notes are on the crystal's structure and ground state.", "A partly filled 5f shell has several states in r²SCAN, and a calculation can end in one that is up to 0.1 eV per atom above the lowest, with another gap and another ranking of the magnetic orders. An order of the 5f electrons can distort a crystal far more here than it really does: in our tests it strained a cubic one by 3.5%.", "The ground state's moments on neptunium are the spins alone, without the orbital moments that spin–orbit coupling brings. The real moments on neptunium, and their order, may be quite different, or they may vanish.", "r²SCAN puts the filled 5f levels of neptunium too high and the empty ones too low, so the real gap may be much wider than r²SCAN's, as it was by 1.5 to 2 eV in our tests of three dioxides.", "With spin–orbit coupling a gap in r²SCAN+U+rVV10 is usually too narrow, so it needn't be nearer the real one than the gap without.", "r²SCAN+U+rVV10 can choose the wrong magnetic order, or give one to a crystal that really has none."], "caution": "The crystal's structure or ground state is in some doubt; see the notes after the results.", "structure": {"cell": {"a": 12.266, "b": 7.12, "c": 7.573, "beta": 122.95}, "sites": [["Rb", "4c", 0.1088, 0, 0.3237], ["Cu", "2a", 0, 0.5291, 0], ["Cu", "4c", 0.2442, 0.2834, 0.9866], ["Np", "2b", 0, 0.5354, 0.5], ["F", "4c", 0.0728, 0.3394, 0.9171], ["F", "4c", 0.0966, 0.7255, 0.9828], ["F", "4c", 0.1146, 0.5691, 0.3575], ["F", "4c", 0.1247, 0.7805, 0.6602], ["F", "4c", 0.1355, 0.2967, 0.6293], ["F", "4c", 0.215, 0.0349, 0.0398]], "relaxed_in": "r²SCAN+U+rVV10 (U = 3 eV on Cu)", "starting_structure": "a calculated one from the Alexandria database"}, "values": {"mean_charges_e": {"Rb": 0.93, "Cu": 1.45, "Np": 2.77, "F": -0.75}, "mean_basin_volumes_Å3": {"Rb": 27.5, "Cu": 9.3, "Np": 16.4, "F": 14.7}}, "ground_state": {"method": "r²SCAN+U+rVV10", "program": "our DFT code", "energy_above_hull_meV_per_atom": 68, "magnetic_order": "antiferromagnetic", "kind_of_order_is_decided_in_this_method": false}, "notes_on_the_results": {"notes": ["The remaining notes are on the crystal's structure and ground state.", "The crystal's relaxation began in space group R-3m with 18 atoms in the primitive cell, and didn't keep that symmetry.", "The magnetic order is undecided, since the lowest states are too close to rank with confidence.", "The ground state's band edges weren't searched for again with spin–orbit coupling, so its gap with that may be too wide."]}, "run_times": {"this_property": ["Our DFT code, r²SCAN+U+rVV10 single point with Bader charges (36 atoms, 100 k-points, spin-polarised): 5.5 min on 16 vCPUs (Intel Xeon)."]}}